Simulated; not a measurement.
{"formula": "Na3Ba2US6", "space_group": "C2/m", "property": "Bader charges", "method": {"name": "r²SCAN+rVV10, with Bader's analysis of the density", "program": "our DFT code", "known_error": "In our tests on over 100 crystals, our DFT code's and VASP's mean charges of an element differed by 0.01 e in the median, and by about 0.3 e at most, in perchlorates, where our DFT code's match a calculation with all the electrons."}, "notes": ["A Bader charge is not an oxidation state: in a salt it's usually smaller, and in an alloy it also counts how the atoms share the space.", "Our own script averages the atoms' charges, and gives any maximum of the density on a bond between two like atoms of a non-metal or metalloid to those atoms.", "The values leave out spin–orbit coupling.", "The remaining notes are on the crystal's structure and ground state.", "A partly filled 5f shell has several states in r²SCAN, and a calculation can end in one that is up to 0.1 eV per atom above the lowest, with another gap and another ranking of the magnetic orders.", "The ground state's moments on uranium are the spins alone, without the orbital moments that spin–orbit coupling brings. The real moments on uranium, and their order, may be quite different, or they may vanish.", "r²SCAN puts the filled 5f levels of uranium too high and the empty ones too low, so the real gap may be much wider than r²SCAN's.", "With spin–orbit coupling a gap in r²SCAN+rVV10 is usually too narrow, so it needn't be nearer the real one than the gap without.", "r²SCAN+rVV10 can choose the wrong magnetic order, or give one to a crystal that really has none."], "values": {"mean_charges_e": {"Na": 0.86, "Ba": 1.46, "U": 2.2, "S": -1.28}, "mean_basin_volumes_Å3": {"Na": 10.1, "Ba": 26.9, "U": 18.5, "S": 35.7}}, "structure": {"cell": {"a": 7.491, "b": 13.095, "c": 6.936, "beta": 111.24}, "sites": [["Na", "2a", 0, 0, 0], ["Na", "4g", 0, 0.3458, 0], ["Ba", "4h", 0, 0.1688, 0.5], ["U", "2d", 0, 0.5, 0.5], ["S", "4i", 0.2855, 0, 0.7268], ["S", "8j", 0.2236, 0.3568, 0.7433]], "relaxed_in": "r²SCAN+rVV10", "starting_structure": "a calculated one from the Alexandria database"}, "ground_state": {"method": "r²SCAN+rVV10", "program": "our DFT code", "energy_above_hull_meV_per_atom": 34, "magnetic_order": "antiferromagnetic"}, "run_times": {"this_property": ["Our DFT code, r²SCAN+rVV10 single point with Bader charges (24 atoms, 60 k-points, spin-polarised): 72 s on 16 vCPUs (Intel Xeon)."]}}